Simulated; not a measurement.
{"formula": "Sr2YGeSe5", "space_group": "Cmc2_1", "property": "electric field gradients and quadrupole couplings", "method": {"name": "r²SCAN+rVV10", "program": "dft", "known_error": "In our tests on 74 crystals, 83 quadrupole couplings of various elements lay typically 10% from the measured ones, and within 25% four times in five, though small ones can be far off."}, "notes": ["The gradients are for atoms at rest. Vzz is the tensor's principal value of largest size. A coupling is the size of eQVzz/h, for the isotope's tabulated quadrupole moment Q (Stone, IAEA, INDC(NDS)-0833, 2021). A site's number counts its element's sites in the structure's order."], "caution": "Some of these results are doubtful; see the notes after them.", "structure": {"cell": {"a": 4.358, "b": 18.088, "c": 12.403}, "sites": [["Sr", "4a", 0, 0.118, 0], ["Sr", "4a", 0, 0.1225, 0.3576], ["Y", "4a", 0, 0.2065, 0.6585], ["Ge", "4a", 0, 0.4452, 0.2445], ["Se", "4a", 0, 0.042, 0.6565], ["Se", "4a", 0, 0.2959, 0.0101], ["Se", "4a", 0, 0.3157, 0.3169], ["Se", "4a", 0, 0.3577, 0.6773], ["Se", "4a", 0, 0.4984, 0.918]], "relaxed_in": "r²SCAN+rVV10", "starting_structure": "a calculated one from the Alexandria database"}, "values": {"sites": {"Sr1": {"Vzz_1e21_V_per_m2": 2.65, "asymmetry": 0.01, "isotope": "87Sr", "quadrupole_coupling_size_MHz": 19.5, "highest_NQR_line_MHz": 3.26}, "Sr2": {"Vzz_1e21_V_per_m2": -4.24, "asymmetry": 0.58, "isotope": "87Sr", "quadrupole_coupling_size_MHz": 31.3, "highest_NQR_line_MHz": 5.06}, "Y": {"Vzz_1e21_V_per_m2": 3.43, "asymmetry": 0.74}, "Ge": {"Vzz_1e21_V_per_m2": -8.17, "asymmetry": 0.82, "Vzz_axis": "at 15° to its shortest bond (to Se)", "isotope": "73Ge", "quadrupole_coupling_size_MHz": 38.7, "highest_NQR_line_MHz": 6.09}, "Se1": {"Vzz_1e21_V_per_m2": 34.1, "asymmetry": 0.22}, "Se2": {"Vzz_1e21_V_per_m2": 5.11, "asymmetry": 0.49}, "Se3": {"Vzz_1e21_V_per_m2": 20.8, "asymmetry": 0.34}, "Se4": {"Vzz_1e21_V_per_m2": -3.15, "asymmetry": 0.13}, "Se5": {"Vzz_1e21_V_per_m2": 30.0, "asymmetry": 0.15}}}, "ground_state": {"method": "r²SCAN+rVV10", "program": "dft", "energy_above_hull_meV_per_atom": 44, "magnetic_order": "none"}, "notes_on_the_results": {"notes": ["By Löwdin's projections, Ge's p orbital along the axis of Vzz holds 0.80 electrons, and the two across it 0.70 each on average. These counts move charge from anions to cations, so they compare only between sites with like neighbours, and to about 0.03 electron. In our tests an imbalance of under 0.2 electron followed the gradient poorly.", "At Sr1, Sr2, Y, Se1, Se2, Se3, Se4 and Se5, a coarser mesh of k-points may change the gradient by up to a quarter, or by 0.04 × 10²¹ V/m² where it is small.", "Where the asymmetry is near 1, Vzz's sign and axis say little."]}, "run_times": {"this_property": ["r²SCAN+rVV10 single point with electric field gradients, 2 runs (18 atoms): 36 s (432 k-points) and 52 s (180 k-points) on 16 vCPUs.", "r²SCAN+rVV10 single point (18 atoms, 180 k-points): 40 s on 16 vCPUs (AMD EPYC).", "Together these used 34 vCPU-minutes."]}}